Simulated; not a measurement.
{"formula": "Ag2ScInO4", "space_group": "P-3m1", "property": "Bader charges", "method": {"name": "r²SCAN, with Bader's analysis of the density", "program": "our DFT code", "known_error": "In our tests on over 100 crystals, our DFT code's and VASP's mean charges of an element differed by 0.01 e in the median, and by about 0.3 e at most, in perchlorates, where our DFT code's match a calculation with all the electrons."}, "notes": ["Sites are numbered by element in the order of the structure's list, and are given only where an element's atoms differ by 0.05 e or more.", "A Bader charge is not an oxidation state: in a salt it's usually smaller, and in an alloy it also counts how the atoms share the space.", "Our own script averages the atoms' charges, and gives any maximum of the density on a bond between two like atoms of a non-metal or metalloid to those atoms.", "The remaining notes are on the crystal's structure and ground state.", "r²SCAN puts Cu's and Ag's filled d levels too high, so such a compound's gap is typically 0.8 to 1.5 eV too narrow, and can close."], "values": {"mean_charges_e": {"Ag": 0.51, "Sc": 2.1, "In": 1.95, "O": -1.27}, "charges_of_unlike_sites_e": {"O1": -1.31, "O2": -1.24}, "mean_basin_volumes_Å3": {"Ag": 20.7, "Sc": 8.5, "In": 11.5, "O": 13.2}}, "structure": {"cell": {"a": 3.243, "c": 12.524}, "sites": [["Ag", "2d", "1/3", "2/3", 0.246], ["Sc", "1a", 0, 0, 0], ["In", "1b", 0, 0, 0.5], ["O", "2d", "1/3", "2/3", 0.0805], ["O", "2d", "1/3", "2/3", 0.4126]], "relaxed_in": "r²SCAN", "starting_structure": "a calculated one from the Open Quantum Materials Database"}, "ground_state": {"method": "r²SCAN", "program": "our DFT code", "energy_above_hull_meV_per_atom": 3, "magnetic_order": "none"}, "run_times": {"this_property": ["Our DFT code, r²SCAN single point with Bader charges (8 atoms, 432 k-points): 9 s on 4 vCPUs (AMD EPYC)."]}}